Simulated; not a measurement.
{"formula": "MnSnTeO6", "space_group": "P-31c", "property": "magnetocrystalline anisotropy and orbital moments", "method": {"name": "r²SCAN with spin–orbit coupling, in the projected form, by second variation, without the spins' canting", "program": "dft", "known_error": "On insulators with first-row d³ or high-spin d⁵ ions in our tests, it missed the measured anisotropy by up to 0.35 meV per magnetic atom. On eight of those in the DFT code, second variation missed by up to 0.13 meV, which was half of that crystal's measured value, and gave the wrong sign for one with a tiny anisotropy. r²SCAN has no unique form for spins that can tilt. On 60 random magnets with small cells, in the DFT code but with older PAW data and coarser k-meshes, the spin–orbit part in its multicollinear form, which we trust less, differed from the projected form's by a median of 21%, and had the other sign for 6."}, "notes": ["These values belong to the calculated collinear order, which may well not be the real one, and another order would have others.", "In the calculated order, spins are opposed in all of the Mn–Mn pairs at 4.63 Å and in none at 5.24 Å. The real crystal's pattern can be another.", "Spin–orbit coupling is added to the collinear state by second variation. In r²SCAN the spin moments within atomic spheres are Mn ±4.33 μB. This calculation leaves out the U, so its moments and gap differ from the ground state's. Without spin–orbit coupling, and on a rough k-mesh, the gap is about 1.4 eV.", "The anisotropy is for 0 K, and includes the dipolar energy.", "The remaining notes are on the crystal's structure and ground state.", "In our tests on oxides of divalent Mn or Ni, the gap in r²SCAN with a U was mostly too narrow, by up to 1.8 eV.", "r²SCAN+U can choose the wrong magnetic order, or give one to a crystal that really has none."], "caution": "Some of these results are doubtful; see the notes after them.", "values": {"anisotropy_constant_MJ_per_m3": -0.16, "anisotropy_energy_meV_per_magnetic_atom": -0.11, "easy_plane_at_right_angles_to": "c", "direction_is_clear_of_the_known_error": false}, "structure": {"cell": {"a": 5.244, "c": 9.256}, "sites": [["Mn", "2b", 0, 0, 0], ["Sn", "2c", "1/3", "2/3", 0.25], ["Te", "2d", "2/3", "1/3", 0.25], ["O", "12i", 0.019, 0.3661, 0.6344]], "relaxed_in": "r²SCAN+U (U = 1.7 eV on Mn)", "starting_structure": "a calculated one from the Alexandria database"}, "ground_state": {"method": "r²SCAN+U", "program": "dft", "energy_above_hull_meV_per_atom": 49, "magnetic_order": "antiferromagnetic"}, "notes_on_the_results": {"notes": ["The spins come out lying in the plane at right angles to c. Along c they cost 0.107 meV per magnetic atom more, so K = −0.156 MJ/m³. In our tests on insulators semilocal functionals have missed by as much as this K, so which direction is easiest is in some doubt.", "In meV per magnetic atom, the energy along [1 −1 0] less that along c is made of −0.025 from spin–orbit coupling in second variation and −0.082 from the dipolar fields between the atoms (without a sample's shape). Half the change in each element's spin–orbit energy is Mn −0.012, Sn −0.003, Te −0.008, O −0.003. That splits what two elements cause together equally between them, and would add up to the first part if second order were exact.", "Orbital moments projected on orthogonalised (Löwdin) atomic orbitals are all under 0.002 μB.", "The dipolar part is summed over the spin density of the run without spin–orbit coupling. It leaves out each atom's field on itself, taking an atom to be all the points that lie nearest to it. With touching spheres as the atoms, it would be −0.080 meV per magnetic atom, in place of −0.082.", "In its projected form, r²SCAN sees the spin density only along the direction that is being tested, so a tilt of the spins away from that direction has no exchange field. Symmetry lets the spins cant when they lie along some of these directions. The projected form leaves out the energy of that canting, which can exceed the whole anisotropy, and reverse its sign. Second variation in the multicollinear form, which includes canting but can also give an ion a false anisotropy, above all one of spin ½, would make the whole energy along [1 −1 0] less that along c −0.111 meV per magnetic atom, in place of −0.107.", "The finest k-mesh has 384 points, with a smearing of 0.05 eV. The directions are compared by their free energies at that smearing. The PAW data and the cutoff, of 594 eV, are the defaults of the DFT code.", "The remaining notes are on the crystal's structure and ground state.", "The crystal lies 49 meV per atom above another structure of this formula, one from OQMD in space group P321.", "In rougher runs, whose k-points may differ, another magnetic order lies only 2.6 meV per Mn above the one that is given, and has a gap in r²SCAN+U that is about 0.3 eV narrower."]}, "run_times": {"this_property": ["r²SCAN single point (18 atoms, 48 k-points, spin-polarised): 18 s on 4 vCPUs (Intel Xeon).", "NumPy and SciPy, dipolar sum over the spin density: 20 s on 4 vCPUs (Intel Xeon).", "r²SCAN single point with force-theorem magnetic anisotropy, continued from the converged state, 2 runs (18 atoms, 48 k-points, 384-point k-mesh for the non-self-consistent bands, spin-polarised): 2.6 to 3.4 min each on 4 vCPUs (Intel Xeon).", "Together these used 26 vCPU-minutes."]}}